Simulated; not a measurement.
{"formula": "MnFeGa12", "space_group": "Pm", "property": "Bader charges", "method": {"name": "r²SCAN, with Bader's analysis of the density", "program": "our DFT code", "known_error": "In our tests on over 100 crystals, our DFT code's and VASP's mean charges of an element differed by 0.01 e in the median, and by about 0.3 e at most, in perchlorates, where our DFT code's match a calculation with all the electrons."}, "notes": ["Sites are numbered by element in the order of the structure's list, and are given only where an element's atoms differ by 0.05 e or more.", "A Bader charge is not an oxidation state: in a salt it's usually smaller, and in an alloy it also counts how the atoms share the space.", "Our own script averages the atoms' charges, and gives any maximum of the density on a bond between two like atoms of a non-metal or metalloid to those atoms.", "Electrons between the atoms, as in an electride, count as an atom's unless the density has a maximum there.", "The remaining notes are on the crystal's structure and ground state.", "r²SCAN puts the magnetic metals Cr, Fe and Co too low in energy beside many of their compounds, so one that has been made can seem unstable, most of all where that element is among its competing phases.", "r²SCAN can give a metal moments that are too large, or that the real one lacks, and can choose the wrong order."], "caution": "The crystal's structure or ground state is in some doubt; see the notes after the results.", "values": {"mean_charges_e": {"Mn": 0.2, "Fe": -0.2, "Ga": 0.0}, "charges_of_unlike_sites_e": {"Ga1": 0.05, "Ga2": -0.06, "Ga3": 0.05, "Ga4": 0.09, "Ga5": 0.01, "Ga6": 0.0, "Ga7": -0.05, "Ga8": -0.03}, "mean_basin_volumes_Å3": {"Mn": 13.0, "Fe": 13.2, "Ga": 17.8}}, "structure": {"cell": {"a": 4.901, "b": 8.325, "c": 6.119, "beta": 106.49}, "sites": [["Mn", "1a", 0, 0, 0], ["Fe", "1b", 0.0807, 0.5, 0.2216], ["Ga", "1a", 0.2854, 0, 0.4272], ["Ga", "1a", 0.5103, 0, 0.0274], ["Ga", "1b", 0.5812, 0.5, 0.2362], ["Ga", "1b", 0.7702, 0.5, 0.8275], ["Ga", "2c", 0.2093, 0.2838, 0.9743], ["Ga", "2c", 0.3124, 0.3386, 0.5799], ["Ga", "2c", 0.7787, 0.1632, 0.6348], ["Ga", "2c", 0.8764, 0.2269, 0.2466]], "relaxed_in": "r²SCAN", "starting_structure": "a guess, made by putting other elements into another crystal's structure, and relaxing or resizing it with learned potentials"}, "ground_state": {"method": "r²SCAN", "program": "our DFT code", "energy_above_hull_meV_per_atom": 99, "magnetic_order": "ferrimagnetic", "kind_of_order_is_decided_in_this_method": false}, "notes_on_the_results": {"notes": ["The remaining notes are on the crystal's structure and ground state.", "The crystal's relaxation began in space group Amm2 with 14 atoms in the primitive cell, and didn't keep that symmetry.", "The magnetic order is undecided, since the lowest states are too close to rank with confidence.", "Against the structure on which the magnetic orders were first compared, the lowest one's relaxation strains the crystal by up to 12.6% and shifts atoms by up to 1.31 Å."]}, "run_times": {"this_property": ["Our DFT code, r²SCAN single point with Bader charges (28 atoms, 192 k-points, spin-polarised): 6.3 min on 16 vCPUs (AMD EPYC)."]}}